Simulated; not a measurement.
{"formula": "V4O7", "space_group": "P-1", "property": "magnetocrystalline anisotropy and orbital moments", "method": {"name": "r²SCAN with spin–orbit coupling, by second variation with a local stand-in for r²SCAN's exchange–correlation kernel in the spins' response", "program": "dft", "known_error": "On insulators with first-row d³ or high-spin d⁵ ions in our tests, it missed the measured anisotropy by up to 0.35 meV per magnetic atom."}, "notes": ["The finest k-mesh has 1,400 points, with 128 empty bands and a smearing of 0.1 eV.", "An element's sites are numbered as they come in the structure.", "The remaining notes are on the crystal's structure and ground state.", "In our tests on oxides, the gap in r²SCAN with a U missed measured ones by 0.5 eV on average, and was about as often too wide as too narrow.", "r²SCAN+U can choose the wrong magnetic order, or give one to a crystal that really has none."], "caution": "Some of these results are doubtful; see the notes after them.", "values": {"anisotropy_constant_MJ_per_m3": null}, "structure": {"cell": {"a": 5.553, "b": 6.854, "c": 6.966, "alpha": 63.31, "beta": 71.54, "gamma": 76.48}, "sites": [["V", "2i", 0.193, 0.0972, 0.2565], ["V", "2i", 0.1868, 0.102, 0.7542], ["V", "2i", 0.2754, 0.6319, 0.5925], ["V", "2i", 0.2776, 0.6259, 0.0893], ["O", "2i", 0.03, 0.1689, 0.0155], ["O", "2i", 0.0852, 0.4001, 0.2513], ["O", "2i", 0.1656, 0.7726, 0.302], ["O", "2i", 0.2008, 0.944, 0.5727], ["O", "2i", 0.3576, 0.3294, 0.5929], ["O", "2i", 0.4041, 0.525, 0.8496], ["O", "2i", 0.4528, 0.8902, 0.8708]], "relaxed_in": "r²SCAN+U (U = 1 eV on V)", "starting_structure": "a measured one from the Crystallography Open Database"}, "ground_state": {"method": "r²SCAN+U", "program": "dft", "energy_above_hull_meV_per_atom": 0, "magnetic_order": "ferromagnetic"}, "notes_on_the_results": {"notes": ["None of the figures below is given as a value, since r²SCAN loses the gap that the crystal has in its ground state.", "Spin–orbit coupling is added to the collinear state by second variation. In r²SCAN the spin moments within atomic spheres are V1 1.36, V2 0.93, V3 1.39, V4 1.03, O1 −0.03, O2 −0.09, O4 −0.03, O5 −0.08, O6 −0.05, O7 −0.06 μB. This calculation leaves out the U, so its moments and gap differ from the ground state's. The net spin moment gives μ₀M = 0.63 T.", "The easiest direction comes out as [0.22 −0.09 1]. Spins along [1 −0.68 −0.11] cost 0.0210 meV per magnetic atom more, and along [0.85 1 −0.70], the hardest, 0.0616. The barrier between the first two is K = 0.121 MJ/m³, to within about 0.004 from the k-points and their smearing.", "Orbital moments within atomic spheres, in second variation, with the spins along [0.22 −0.09 1] and then along [1 −0.68 −0.11], and positive where parallel to the atom's spin: V1 −0.038 and −0.027; V2 −0.024 and −0.019; V3 −0.037 and −0.035; V4 −0.025 and −0.022 μB.", "The remaining notes are on the crystal's structure and ground state.", "Learned potentials relaxed some other structures of this formula and put them higher, and DFT didn't calculate them, so one may still be lower."]}, "run_times": {"this_property": ["r²SCAN single point with force-theorem magnetic anisotropy, 3 runs (22 atoms, spin-polarised): from 2.2 min (80 k-points) to 4.1 min (175 k-points, 1,400-point k-mesh for the non-self-consistent bands) on 16 vCPUs, summing to 10 min.", "pymatgen, Ewald sums of magnetic dipoles: 2 s on 4 vCPUs (AMD EPYC).", "Together these used 2.7 vCPU-hours."]}}